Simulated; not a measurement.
{"formula": "Ba2Pt3Si5", "space_group": "Ibam", "property": "optical response and colour of a metal", "method": {"name": "r²SCAN", "program": "dft", "known_error": "In our tests on 21 metals, its reflectance near 633 nm missed the measured one by 4 percentage points in the median, but by 19 to 28 in copper, TiN and AuAl₂, and in an earlier test by 38 in VN."}, "notes": ["The spectrum is that of independent particles, without local fields or spin–orbit coupling. The free electrons' damping isn't calculated, but taken as 0.1 eV. The transitions between bands are smeared by 0.1 eV, and their lifetimes, which would smooth peaks and dips, are left out.", "A reflectance is a flat surface's at normal incidence, and the colour is that of its mirror reflection in daylight. They and ε are means over polarisations. The film is free-standing and has that mean ε, and the sunlight is AM1.5G. The sphere is far smaller than the wavelength, and a value for a range is a mean over photon energy.", "The lowest plasmon is taken as the first energy at which ε₁ rises through zero with an ε₂ under 2, or under 5 if that zero is sharp. The strongest peak of energy loss can lie far higher. Over 8 eV ε₁ often grazes zero, so the plasmon can be many eV wide, and another zero could have counted. Its energy hasn't been tested against measurement."], "structure": {"cell": {"a": 10.321, "b": 12.29, "c": 6.168}, "sites": [["Ba", "8j", 0.2411, 0.3726, 0], ["Pt", "4a", 0, 0, 0.25], ["Pt", "8j", 0.1106, 0.6302, 0], ["Si", "4b", 0.5, 0, 0.25], ["Si", "8g", 0, 0.2439, 0.25], ["Si", "8j", 0.1306, 0.1185, 0]], "relaxed_in": "r²SCAN", "starting_structure": "a guess, made by putting other elements into a known structure and scaling its cell"}, "values": {"unscreened_plasma_energy_of_free_electrons_eV": 3.14, "least_unscreened_plasma_energy_over_polarisations_eV": 2.65, "polarisation_of_plasmon_and_onset": "along b", "lowest_plasmon_eV": 14.42, "interband_onset_eV": null, "reflectance_percent": {"450 nm": 44, "550 nm": 46, "633 nm": 51, "650 nm": 51}, "permittivity_at_633_nm": {"ε1": -1.9, "ε2": 14}, "interband_ε2": {"0.5 eV": 94, "0.75 eV": 53, "1 eV": 35, "1.25 eV": 24, "1.5 eV": 16, "2 eV": 14, "3 eV": 10, "5 eV": 7.6}, "plasmonic_quality_−ε1/ε2_at_633_nm": 0.13, "colour_CIELAB": {"L*": 74, "a*": 3, "b*": 4, "C*": 5}, "sunlight_absorbed_by_an_opaque_piece_percent": 43, "daylight_through_a_10_nm_film_percent": 34, "width_of_hyperbolic_range_eV": 0.0, "absorption_of_a_small_sphere_in_water_um2_per_um3": {"400 to 700 nm": 19, "700 to 1350 nm": 6.8}, "mean_interband_ε2_from_800_to_2500_nm": 40}, "ground_state": {"method": "r²SCAN", "program": "dft", "energy_above_hull_meV_per_atom": 92, "magnetic_order": "none"}, "notes_on_the_results": {"notes": ["The free electrons' plasma energy is 3.14 eV (2.6 along a, 3.4 along b and 3.4 along c). The plasmon is given for light polarised along b, where the crystal conducts best. That polarisation's ε₁ first rises through zero at 3.40 eV, but with an ε₂ of 8.0 that is too damped to count as a plasmon. The lowest zero that is sharp, or has little loss, is the plasmon at 14.42 eV.", "For light polarised along b, the ε₂ of the transitions between bands is already over 1 at 0.3 eV, the lowest energy that is looked at, so no onset is given. A clear window, in which it stays under 1 just above the plasmon, is looked for only where the plasmon lies under 5 eV.", "At 633 nm, by axis, ε is 2.8 + 11i along a, −3.2 + 16i along b and −5.3 + 15i along c. Depending on the polarisation, it reflects 40% along a, 54% along b and 57% along c, a contrast of 17 points.", "The absorption of a small sphere of it in water has no strong, clear peak between 0.5 and 5 eV, but rises to 59 μm² per μm³ by 5 eV. The sphere's plasmon needs ε₁ near −3.5 and a small ε₂.", "From 1.56 eV to 3.40 eV, ε₁ is negative for one polarisation and positive for another, and that is the widest of several such stretches. But to count as hyperbolic it has to be larger in size than ε₂ in both, and no such range is 0.05 eV wide. Within that stretch it comes nearest at 1.96 eV, where ε is 2.9 + 11i along a, −3.2 + 16i along b and −5.3 + 15i along c."]}, "run_times": {"this_property": ["r²SCAN single point with independent-particle optics (20 atoms, 192 k-points, 96-point k-mesh for the optics, 258 bands, k·p interpolation between the k-points): 48 s on 16 vCPUs (AMD EPYC)."]}}